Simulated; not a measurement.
{"formula": "NdP5", "space_group": "P2_1/m", "property": "band gap", "method": {"name": "HSE06, without phonons or spin–orbit coupling", "program": "our DFT code", "known_error": "In our tests on six semiconductors with 4f electrons in the core, HSE06's gap was narrower than the measured one, mostly an edge of absorption, by 0.35 eV on average and by up to 0.6."}, "notes": ["Real 4f levels can lie within the gap, and absorb light below it.", "Coordinates of k are in the reciprocal axes of the conventional cell.", "The remaining notes are on the crystal's structure and ground state.", "Nd is calculated as trivalent, with its 4f electrons held in the core, so their moment and levels are left out. Its PAW file is pslibrary's, regenerated with an added f projector that was set by agreement with VASP."], "structure": {"cell": {"a": 5.06, "b": 9.58, "c": 5.471, "beta": 102.19}, "sites": [["Nd", "2e", 0.0084, 0.25, 0.3491], ["P", "2e", 0.2924, 0.25, 0.9011], ["P", "4f", 0.2946, 0.5303, 0.4014], ["P", "4f", 0.3858, 0.5901, 0.0481]], "relaxed_in": "r²SCAN", "starting_structure": "a calculated one from the Materials Project"}, "values": {"band_gap_eV": 0.55, "gap_type": "indirect", "valence_top_at": "zone-boundary point k = (0.5, 0, 0)", "conduction_bottom_at": "zone-boundary point k = (0, 0, 0.5)", "least_direct_gap_eV": 1.43, "least_direct_gap_at": "zone-boundary point k = (0, 0, 0.5)"}, "ground_state": {"method": "r²SCAN", "program": "our DFT code", "energy_above_hull_meV_per_atom": 0, "band_gap_eV": 0.18, "magnetic_order_without_4f_moments": "none"}, "run_times": {"this_property": ["Our DFT code, HSE06 single point (12 atoms, 64 k-points): 2.5 min on 16 vCPUs (AMD EPYC)."]}}